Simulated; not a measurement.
{"film": "amorphous In–Ga–Zn oxide (In:Ga:Zn = 2:3:1)", "defect": "one added H", "method": "Plane-wave PAW DFT in VASP 6.6.1, with the potentials In_d, Ga_d_GW, Zn, O and H, at 450 eV, in a periodic amorphous cell of about 72 metal atoms, made self-consistent at the one k-point (¼, ¼, ¼). Each run begins with a rough one in PBEsol, which in a charged cell gives a BRMIX warning, as it starts from neutral atoms. Every run is a single point at a structure that r²SCAN relaxed in our DFT code, in a cell that a learned potential had quenched. A defect's structure is a minimum from a search about one site. It needn't be the lowest there, nor its charge the stable one. The cell has one defect for about 100 O, and a uniform background cancels any charge. Its O are matched to the perfect film's by the least movement, which also names any vacant site, and a distance from the defect is from the nearest of that site and its H. The O K edge is the absorption of X-rays by one O's 1s electron, in the dipole approximation, as the mean of three polarisations. The cell is made self-consistent, without spin, with a whole 1s electron or half of one taken from that O and from the cell, in the meta-GGA r²SCAN or LAK. With that density held, the empty levels are found at four special k-points. A line's energy is its level, plus the cost in total energy of the whole hole in the same functional, plus one constant for each method, which puts crystalline ZnO's highest peak at 537.6 eV, the median of seven published spectra, which span 1.1 eV. Lines are Gaussians, 1 eV wide at half height, and there are no vibrations or excitations of a second electron. Everything is for 528 to 548 eV. The edge is where the cross-section first reaches 0.25 Mb, the mean energy is weighted by it, and a peak is a maximum that stands out by 3% of the highest. An initial-state shift is the depth of r²SCAN's 1s level with no hole, less the mean in the perfect cell. For that, the levels of the half of the atoms that lie furthest from the defect are aligned with the perfect cell's. The O is the hydroxyl's, or at a vacancy the one within 4 Å whose level the vacancy changes most, up or down. It's compared with the O at the same site of the perfect film. A film's spectrum would be the mean over all its O. The initial-state shifts aren't corrected for the charged defect's periodic images or background. In, Ga and Zn count as bonded to O within 2.65, 2.35 and 2.5 Å, and to H within 2.45, 2.2 and 2.25, and H to O within 1.3.", "film's_making": "The film is modelled by 8 cubic, periodic and stoichiometric cells of 174 atoms, with no surface and no hydrogen of their own. A learned potential cooled each from a melt, at 10 K/ps from 1,900 to 700 K, at no pressure. r²SCAN relaxed the cells to zero pressure, though a cube keeps a shear stress of about 1 GPa, and aged them: it put a vacancy (neutral, and +2) or a proton at each O, or a hydride beside each metal atom, relaxed, undid that and relaxed again, and kept any form that was over 0.04 eV lower with no O–O or metal–metal bond. A wider search can still find lower ones. A sputtered or ALD film isn't made so, and its structure may differ.", "known_errors": "At three sites in r²SCAN with a whole hole, a 3×3×3 mesh in place of the four k-points changed the cross-section by 1% on average, and moved the edge and peaks by at most 0.1 eV, though a faint peak can come or go. No larger cell was tried, and no second code has repeated a spectrum.", "lab_check": "Six measured peaks of crystalline β-Ga₂O₃, In₂O₃ and Mg(OH)₂ were compared with our nearest ones. On the scale that we had fixed beforehand, from the highest peaks of ZnO and MgO, r²SCAN's with a whole hole were 1.0 eV off on average, or 30% of the peaks' spacing, which misses our bar of 15%. That matched different peaks of MgO, so after seeing the spectra we set the scale here on ZnO alone. On it the miss is 0.5 eV (15%) with a whole hole in either functional, which is no fresh test. Half a hole does as well on the oxides, but gives no separate first peak in the hydroxide. The heights weren't checked, and we found no measured spectrum of a film like these or of a defect.", "series": "O K edges: added H atoms in amorphous In–Ga–Zn oxide (In:Ga:Zn = 2:3:1)", "cell": {"name": "cell 6, site 147", "atoms_with_no_defect": "In24 Ga36 Zn12 O102", "side_Å": 13.13, "film's_density_g/cm³": 5.81}, "charge": "+1", "hydrogen_is": "a hydroxyl", "atoms_within_4_Å_of_the_defect_or_described_below,_by_their_numbers_in_this_cell,_xyz_in_Å": "H 174: 0.00 0.00 0.00; O 154: -0.86 -0.41 0.28; O 173: 1.33 0.98 -0.42; O 147: 1.37 -1.94 -0.85; Ga 32: -1.02 -1.12 2.09; O 130: 0.69 0.79 2.38; Ga 29: 2.35 -0.41 -1.02; In 14: -2.44 1.09 0.40; Zn 68: 0.50 1.73 -2.08; Ga 58: 1.64 1.89 1.16; O 169: -1.44 2.09 -1.23; Ga 56: -2.07 -1.85 -0.63; O 78: -1.43 -1.35 -2.49; O 84: 0.55 -2.43 2.05; O 156: 1.52 0.12 -2.92; O 112: -1.90 -2.52 1.17; O 79: -2.15 0.49 2.56; O 109: 3.04 -1.07 1.06; Ga 44: 2.00 -2.67 0.95; O 125: -3.43 -0.65 -0.35; O 132: -1.53 2.84 1.42; Ga 28: 0.22 -1.15 -3.42; Zn 61: 2.48 -0.10 2.74; Zn 71: -0.68 3.68 -0.06; O 89: 1.18 3.57 0.60; In 15: -0.63 2.15 3.25", "about_this_form": ["The film doesn't go back once this defect is undone, so its changes include a lasting rearrangement."], "O": "atom 154", "is": "a hydroxyl's O", "neighbours_(and_how_many_O_each_metal_has)": "Ga at 1.96 Å (5 O), Ga at 2.09 Å (5 O), In at 2.19 Å (6 O); H at 0.989 Å", "from_the_defect_Å": 0.99, "in_the_perfect_film": "Ga at 1.86 Å (5 O), Ga at 1.90 Å (4 O), In at 2.12 Å (6 O)", "moved_from_there_Å": 0.37, "initial-state_shift_in_r²SCAN_eV": 0.69, "of_which_the_change_from_the_perfect_film_eV": 1.25, "absorption_in_the_perfect_film": {"cross-section_in_Mb_at_every_0.5_eV_from_528_eV": {"r²SCAN, whole hole": "0.00 0.00 0.00 0.00 0.00 0.02 0.07 0.15 0.29 0.48 0.77 1.14 1.31 1.03 0.66 0.54 0.54 0.55 0.51 0.52 0.61 0.69 0.69 0.67 0.63 0.59 0.53 0.52 0.62 0.71 0.71 0.67 0.59 0.46 0.34 0.31 0.33 0.31 0.30 0.32 0.35", "r²SCAN, half a hole": "0.00 0.00 0.00 0.00 0.02 0.05 0.10 0.17 0.27 0.39 0.59 0.88 1.19 1.27 1.02 0.79 0.68 0.60 0.54 0.59 0.72 0.81 0.79 0.73 0.72 0.66 0.61 0.64 0.76 0.87 0.89 0.86 0.75 0.58 0.48 0.44 0.41 0.38 0.39 0.43 0.43", "LAK, whole hole": "0.00 0.00 0.00 0.00 0.01 0.03 0.07 0.16 0.28 0.48 0.79 1.11 1.26 0.98 0.61 0.52 0.54 0.54 0.50 0.52 0.62 0.69 0.68 0.64 0.60 0.55 0.50 0.52 0.62 0.68 0.66 0.64 0.58 0.45 0.34 0.32 0.32 0.31 0.30 0.32 0.34"}, "peaks_in_eV_(and_Mb)": {"r²SCAN, whole hole": "533.9 (1.31), 538.7 (0.70), 542.7 (0.72)", "r²SCAN, half a hole": "534.3 (1.29), 538.6 (0.81), 542.9 (0.89)", "LAK, whole hole": "533.9 (1.26), 538.7 (0.69), 542.5 (0.68)"}, "edge_eV": {"r²SCAN, whole hole": 531.88, "r²SCAN, half a hole": 531.9, "LAK, whole hole": 531.89}, "mean_energy_eV": {"r²SCAN, whole hole": 538.79, "r²SCAN, half a hole": 539.19, "LAK, whole hole": 538.79}}, "absorption_with_the_defect": {"cross-section_in_Mb_at_every_0.5_eV_from_528_eV": {"r²SCAN, whole hole": "0.00 0.00 0.00 0.00 0.00 0.00 0.00 0.00 0.00 0.01 0.05 0.12 0.26 0.49 0.80 1.01 0.83 0.58 0.67 0.92 0.96 0.81 0.79 0.89 1.01 1.08 1.11 1.14 1.05 0.91 0.80 0.72 0.62 0.53 0.46 0.37 0.30 0.29 0.28 0.27 0.26", "r²SCAN, half a hole": "0.00 0.00 0.00 0.00 0.00 0.00 0.00 0.00 0.02 0.04 0.08 0.15 0.25 0.41 0.69 0.97 0.86 0.58 0.50 0.56 0.61 0.58 0.60 0.75 0.97 1.08 1.12 1.26 1.42 1.45 1.36 1.18 0.99 0.85 0.70 0.54 0.45 0.41 0.37 0.35 0.32", "LAK, whole hole": "0.00 0.00 0.00 0.00 0.00 0.00 0.00 0.00 0.00 0.01 0.04 0.11 0.22 0.44 0.73 0.95 0.87 0.63 0.70 0.95 0.99 0.81 0.76 0.84 0.94 1.02 1.06 1.08 1.00 0.88 0.78 0.71 0.65 0.55 0.47 0.39 0.33 0.30 0.28 0.27 0.26"}, "peaks_in_eV_(and_Mb)": {"r²SCAN, whole hole": "535.5 (1.01), 537.8 (0.99), 541.4 (1.14)", "r²SCAN, half a hole": "535.6 (0.98), 542.3 (1.45)", "LAK, whole hole": "535.6 (0.97), 537.8 (1.01), 541.4 (1.08)"}, "edge_eV": {"r²SCAN, whole hole": 533.98, "r²SCAN, half a hole": 534.01, "LAK, whole hole": 534.07}, "mean_energy_eV": {"r²SCAN, whole hole": 540.13, "r²SCAN, half a hole": 540.87, "LAK, whole hole": 540.17}}, "change_from_the_perfect_film_eV": {"edge": {"r²SCAN, whole hole": 2.11, "r²SCAN, half a hole": 2.11, "LAK, whole hole": 2.19}, "mean energy": {"r²SCAN, whole hole": 1.34, "r²SCAN, half a hole": 1.68, "LAK, whole hole": 1.38}}, "run_times": ["r²SCAN ground state, with core levels and field gradients, in VASP, 2 runs (174 to 175 atoms): 623 to 854 s each on 16 vCPUs (Intel Xeon).", "r²SCAN single point with a core hole, and its absorption at that density, in VASP, 2 runs (174 to 175 atoms): 1,787 to 2,372 s each on 16 vCPUs (AMD EPYC).", "r²SCAN single point with half a core hole, and its absorption at that density, in VASP, 2 runs (174 to 175 atoms): 2,208 to 2,884 s each on 16 vCPUs (AMD EPYC, Intel Xeon).", "LAK single point with a core hole, and its absorption at that density, in VASP, 2 runs (174 to 175 atoms): 2,485 to 3,343 s each on 16 vCPUs (AMD EPYC).", "LAK ground state, with core levels and field gradients, in VASP, 2 runs (174 to 175 atoms): 936 to 1,149 s each on 16 vCPUs (AMD EPYC, Intel Xeon)."]}